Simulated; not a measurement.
{"property": "hyperfine couplings of a paramagnetic defect, as ESR and ENDOR would see them", "host": "zinc-blende GaP", "formula": "GaP", "defect": "Ag on a site of Ga", "symbol": "Ag_Ga", "charge": 1, "spin_S": "3/2", "method": "Every coupling is calculated by DFT, and not measured, in the plane-wave PAW program VASP 6.6.1 (a patched build), with the tensors as in Szász, Hornos, Marsman and Gali (Phys. Rev. B 88, 075202). Each is under its method's name: the screened hybrid HSE06; DD-PBE0, an unscreened hybrid with a share of 1/ε∞ = 0.107 of exact exchange (with ε∞ from r²SCAN in our DFT code); the meta-GGA r²SCAN; or the GGA PBEsol. With less exact exchange a trapped carrier tends to spread further. The cell has 216 sites, on r²SCAN's lattice from our DFT code, with one mean-value k-point, a cutoff of 400 eV and the PAW files Ag_sv_GW, Ga_GW and P_GW. The starting structure and the spin came from an earlier search over sites, shapes and spins, in r²SCAN and HSE06 in our DFT code. HSE06 relaxed it at that spin, aiming at forces under 0.05 eV/Å. Each method was then made self-consistent at that one structure and spin, from HSE06's orbitals. To show the one k-point's error, which is probably smaller in the hybrids, PBEsol was also run on a 2×2×2 Monkhorst–Pack mesh. The contact term includes VASP's perturbative term for the core's polarisation at Ag, which VASP finds with a GGA's potential in every method. It leaves out the frozen core's polarisation at Ga and P. No quadrupole coupling is given for Ga, as the field gradient there depends too much on the PAW file or on spin–orbit coupling. No zero-field splitting is given, since this method can't give one for spins on heavier atoms or on separate anions. The calculation is scalar-relativistic, with no spin–orbit coupling, and so has no g shift and no orbital term. It has no vibrations either. Nuclear spins, moments and abundances are from EasySpin's table, after Stone (IAEA INDC(NDS)-0658 and 0650).", "lab_check": "For transition-metal guests' own nuclei, the method missed its check against 28 measured couplings: HSE06's median error in a coupling's size was 39%, with 8 within 30%. DD-PBE0's was 39%, r²SCAN's 51% and PBEsol's 48%. Even the 16 d³ and d⁵ ions of V to Fe, which have little orbital moment, were all too small in size in HSE06, by 30 to 57%. The 5 d⁷ and d⁸ ions of Co, Ni and Cu, whose orbital term is left out, were all too large, by 15 to 216%. For nuclei other than transition-metal guests' own, the method passed its check against 73 measured couplings of 45 centres: HSE06's median error in a coupling's size was 7%, with 65 within 30%. DD-PBE0's was 7%, r²SCAN's 10% and PBEsol's 19%. HSE06's median error in 16 measured quadrupole couplings' sizes was 8%, and 58 of 71 centres had the point group of their source's model. Signs weren't checked, and many of the measured values were read from abstracts or from others' tables. Another 8 measured centres have no finished calculation.", "known_error": "In tests in HSE06 on a few centres, the largest coupling of the atom with the most spin changed by up to 7% in a cell twice as large (5 centres, in SiC, AlN, Si₃N₄ and HfO₂), by up to 3% with a higher cutoff and finer grids (9 centres), and by under 1% when relaxed further (10). In the first two of those tests, weaker couplings changed by up to 11% and 6%. All of those were at the Γ point. For five more centres in smaller cells of InGaZnO₄, In₂O₃ and ZnO, three of them at a mean-value point, the higher cutoff and finer grids changed none by over 4%. In narrower gaps the spin reaches further, and the errors are larger: for Se⁺ in Si, in PBEsol, 512 sites on a mesh changed the nearest Si's coupling by about 20%, and a weaker one by over a factor of two. Each PAW file was tested on a few small radicals or free ions, against all-electron X2C in PySCF in the same functional, with the coupling's operator by our own code. Each isotope below has VASP's error in a for the worst test with s-like spin, and for the worst with pure p or d spin, whose a comes from polarisation alone, where there was such a test. Those errors are percentages of the all-electron HSE06 value, and a positive one lies on the side away from zero. With p or d spin, much of r²SCAN's and PBEsol's difference from HSE06 in a is this error in the core's treatment, so b and the atoms' spins compare the functionals more fairly. The field gradients weren't tested in that way. Quadrupole couplings of B, Zn, Ga, Ge and In may be somewhat off. Searching 47 defects again, with three times the random moves, found a state that was over 0.1 eV lower at 5 of their 154 stable charges (3%), all in oxides.", "definitions": "Couplings are for H = S·A·I, with the state's whole spin S, and include the sign of the isotope's magnetic moment. The isotropic part a is the contact term. The axial part b is half of the dipolar principal value of largest size, so an axial tensor has a + 2b along its axis and a − b across it. At g = 2, 28.0 MHz splits a line by 1 mT. Vzz is the electric field gradient's principal value of largest size, and η is |Vxx − Vyy|/|Vzz|. In the methods other than HSE06, b and Vzz are from the principal values whose axes lie nearest to HSE06's. An atom's spin is the net spin, in electrons, of all the space that is nearer to it than to any other atom, so a vacancy's is shared among its neighbours. The parts by angular momentum are those within its PAW sphere, which misses much of a diffuse orbital and can take in some of a neighbour's. Places are in Å from the defect's middle. They and the axes are in the Cartesian frame of the primitive cell below. A small v is a vacancy.", "notes": ["Another state, with S = 1/2, was relaxed too, and in HSE06 lies 0.08 eV above this one, which is too close to tell which is the ground state.", "In PBEsol the spin has clearly less symmetry than the point group given, so the values there are means over unlike nuclei or directions.", "In PBEsol and PBEsol on the mesh a level is partly filled, or a filled one lies above an empty one, so there the state isn't a gapped ground state at this spin.", "Spin lies in the d shell of Ag. Except in high-spin d⁵ and octahedral d³, the missing orbital term can change its couplings by up to a factor of three, or even their sign."], "structure_in_HSE06": {"in_words": "One Ag lies on a 4-fold site of Ga, with 4 P at 2.46 to 2.47 Å.", "atoms_as_element_x_y_z_spin": ["Ag 0.00 0.00 0.00 0.36", "P -1.43 -1.41 1.41 0.37", "P 1.41 -1.41 -1.44 0.37", "P 1.42 1.44 1.41 0.37", "P -1.42 1.43 -1.43 0.37"]}, "spin_on_all_atoms_by_element": {"HSE06": {"Ag": 0.36, "Ga": 0.22, "P": 2.42}, "DD-PBE0": {"Ag": 0.35, "Ga": 0.27, "P": 2.38}, "r²SCAN": {"Ag": 0.35, "Ga": 0.23, "P": 2.42}, "PBEsol": {"Ag": 0.32, "Ga": 0.36, "P": 2.32}, "PBEsol on the mesh": {"Ag": 0.32, "Ga": 0.36, "P": 2.32}}, "isotopes": {"¹⁰⁷Ag": {"I": "1/2", "γ/2π_MHz/T": -1.731, "natural_abundance_percent": 51.839, "tests_on_radicals": {"with pure d spin": {"all_electron_a_in_HSE06_MHz": 108, "VASP's_error_percent": {"HSE06": 2}}, "with s-like spin": {"all_electron_a_in_HSE06_MHz": -1759, "VASP's_error_percent": {"HSE06": 1, "r²SCAN": 1, "PBEsol": 0}}, "VASP's_error_in_b_in_HSE06_percent": 1}}, "³¹P": {"I": "1/2", "γ/2π_MHz/T": 17.251, "natural_abundance_percent": 100.0, "tests_on_radicals": {"with s-like spin": {"all_electron_a_in_HSE06_MHz": 1159, "VASP's_error_percent": {"HSE06": 2, "r²SCAN": -4, "PBEsol": 3}}, "with pure p spin": {"all_electron_a_in_HSE06_MHz": 131, "VASP's_error_percent": {"HSE06": 14, "r²SCAN": -21, "PBEsol": 31}}, "VASP's_error_in_b_in_HSE06_percent": -1}}, "⁶⁹Ga": {"I": "3/2", "γ/2π_MHz/T": 10.248, "Q_barn": 0.171, "natural_abundance_percent": 60.108, "tests_on_radicals": {"with s-like spin": {"all_electron_a_in_HSE06_MHz": 1783, "VASP's_error_percent": {"HSE06": 1, "r²SCAN": -4, "PBEsol": 1}}, "with pure p spin": {"all_electron_a_in_HSE06_MHz": -310, "VASP's_error_percent": {"HSE06": 6, "r²SCAN": 39, "PBEsol": 2}}, "VASP's_error_in_b_in_HSE06_percent": 3}}}, "about_the_shells": "No symmetry was imposed on the runs. The approximate point group has those of the crystal's operations that keep the nearby atoms within 0.07 Å (0.2 Å in a flexible network, if its bonds match), and the main spins and their couplings within 15%, in HSE06 or on a mesh if one was run. Spins and tensors are averaged over it, since the supercell and its k-point often have less symmetry than the defect. Where they split like nuclei by more than that, the group found is too low. A shell is the nuclei of one element that lie about as far from the defect's middle and whose principal values match within about 5% of the largest, by symmetry or by chance. Its values are their mean, and its place, neighbours and axis are those of one of them. Only the defect's own atoms, those with the most spin and the most strongly coupled are given, and none that lies nearly as close to the defect's image in the next cell. The values are for one frozen structure, whose spin can be gathered on fewer atoms than ESR finds. A real centre that hops or tunnels between like distortions shows their average, and one on another of the host's sites may differ.", "approximate_point_group": "Td", "shells": [{"nucleus": "¹⁰⁷Ag", "count": 1, "role": "the defect's own", "place_Å": "0.00 0.00 0.00", "from_the_nearest_atom_with_the_most_spin_Å": 2.46, "neighbours": "4 P at 2.46 to 2.47 Å", "spin_on_each_atom": {"HSE06": 0.364, "DD-PBE0": 0.349, "r²SCAN": 0.348, "PBEsol": 0.32, "PBEsol on the mesh": 0.32}, "spin_in_its_sphere_in_HSE06": {"s": -0.01, "p": 0.045, "d": 0.191, "f": 0.001}, "isotropic_a_MHz": {"HSE06": 38.0, "DD-PBE0": 26.1, "r²SCAN": 27.7, "PBEsol": 12.5, "PBEsol on the mesh": 12.5}, "core's_part_of_a_in_HSE06_MHz": 3.23, "axial_b_MHz": {"HSE06": 0.0, "DD-PBE0": 0.0, "r²SCAN": 0.0, "PBEsol": 0.0, "PBEsol on the mesh": 0.0}, "principal_values_in_HSE06_MHz": [38.0, 38.0, 38.0]}, {"nucleus": "³¹P", "count": 4, "role": "the one with the most spin in HSE06", "place_Å": "1.42 1.44 1.41", "neighbours": "3 Ga at 2.35 to 2.36 Å and 1 Ag at 2.46 Å", "spin_on_each_atom": {"HSE06": 0.37, "DD-PBE0": 0.327, "r²SCAN": 0.325, "PBEsol": 0.275, "PBEsol on the mesh": 0.275}, "spin_in_its_sphere_in_HSE06": {"s": 0.01, "p": 0.214, "d": 0.002}, "isotropic_a_MHz": {"HSE06": 45.5, "DD-PBE0": 36.1, "r²SCAN": 58.6, "PBEsol": 36.9, "PBEsol on the mesh": 36.8}, "axial_b_MHz": {"HSE06": 39.7, "DD-PBE0": 33.5, "r²SCAN": 32.5, "PBEsol": 26.1, "PBEsol on the mesh": 26.1}, "principal_values_in_HSE06_MHz": [125, 5.79, 5.79], "axis_of_b_in_HSE06": "0.58 0.58 0.58"}, {"nucleus": "³¹P", "count": 12, "place_Å": "4.10 -1.36 -4.11", "from_the_nearest_atom_with_the_most_spin_Å": 3.78, "neighbours": "4 Ga at 2.36 Å", "spin_on_each_atom": {"HSE06": 0.044, "DD-PBE0": 0.044, "r²SCAN": 0.044, "PBEsol": 0.042, "PBEsol on the mesh": 0.042}, "spin_in_its_sphere_in_HSE06": {"s": 0.002, "p": 0.028}, "isotropic_a_MHz": {"HSE06": 9.6, "DD-PBE0": 8.63, "r²SCAN": 12.8, "PBEsol": 9.55, "PBEsol on the mesh": 9.48}, "axial_b_MHz": {"HSE06": 6.01, "DD-PBE0": 5.76, "r²SCAN": 5.62, "PBEsol": 5.17, "PBEsol on the mesh": 5.21}, "principal_values_in_HSE06_MHz": [21.6, 3.63, 3.54], "axis_of_b_in_HSE06": "-0.65 0.38 0.65"}, {"nucleus": "⁶⁹Ga", "count": 12, "place_Å": "2.73 -2.73 0.00", "from_the_nearest_atom_with_the_most_spin_Å": 2.36, "neighbours": "4 P at 2.36 Å", "spin_on_each_atom": {"HSE06": 0.011, "DD-PBE0": 0.013, "r²SCAN": 0.011, "PBEsol": 0.015, "PBEsol on the mesh": 0.015}, "spin_in_its_sphere_in_HSE06": {"s": -0.003, "p": 0.005, "d": 0.011}, "isotropic_a_MHz": {"HSE06": -13.9, "DD-PBE0": -10.3, "r²SCAN": -9.82, "PBEsol": -4.87, "PBEsol on the mesh": -4.98}, "axial_b_MHz": {"HSE06": 1.47, "DD-PBE0": 1.42, "r²SCAN": 1.28, "PBEsol": 1.31, "PBEsol on the mesh": 1.32}, "principal_values_in_HSE06_MHz": [-15.5, -15.2, -10.9], "axis_of_b_in_HSE06": "-0.63 0.63 -0.44"}, {"nucleus": "³¹P", "count": 12, "place_Å": "6.81 -1.36 -6.82", "from_the_nearest_atom_with_the_most_spin_Å": 7.63, "neighbours": "4 Ga at 2.36 Å", "spin_on_each_atom": {"HSE06": 0.011, "DD-PBE0": 0.012, "r²SCAN": 0.013, "PBEsol": 0.014, "PBEsol on the mesh": 0.014}, "spin_in_its_sphere_in_HSE06": {"p": 0.007}, "isotropic_a_MHz": {"HSE06": 2.58, "DD-PBE0": 2.62, "r²SCAN": 3.99, "PBEsol": 3.29, "PBEsol on the mesh": 3.2}, "axial_b_MHz": {"HSE06": 1.23, "DD-PBE0": 1.27, "r²SCAN": 1.29, "PBEsol": 1.24, "PBEsol on the mesh": 1.25}, "principal_values_in_HSE06_MHz": [5.03, 1.48, 1.24], "axis_of_b_in_HSE06": "-0.69 0.19 0.69"}, {"nucleus": "⁶⁹Ga", "count": 12, "place_Å": "2.72 -5.45 -2.73", "from_the_nearest_atom_with_the_most_spin_Å": 4.44, "neighbours": "4 P at 2.36 Å", "spin_on_each_atom": {"HSE06": -0.001, "DD-PBE0": -0.001, "r²SCAN": -0.001, "PBEsol": 0.0, "PBEsol on the mesh": 0.0}, "spin_in_its_sphere_in_HSE06": {"s": -0.001, "p": -0.002, "d": 0.002}, "isotropic_a_MHz": {"HSE06": -4.21, "DD-PBE0": -3.86, "r²SCAN": -4.25, "PBEsol": -3.22, "PBEsol on the mesh": -3.22}, "axial_b_MHz": {"HSE06": -0.11, "DD-PBE0": -0.11, "r²SCAN": -0.15, "PBEsol": -0.11, "PBEsol on the mesh": -0.11}, "principal_values_in_HSE06_MHz": [-4.44, -4.21, -3.99]}, {"nucleus": "⁶⁹Ga", "count": 12, "place_Å": "5.45 0.00 5.45", "from_the_nearest_atom_with_the_most_spin_Å": 5.89, "neighbours": "4 P at 2.36 Å", "spin_on_each_atom": {"HSE06": 0.006, "DD-PBE0": 0.006, "r²SCAN": 0.006, "PBEsol": 0.006, "PBEsol on the mesh": 0.006}, "spin_in_its_sphere_in_HSE06": {"p": 0.004, "d": 0.002}, "isotropic_a_MHz": {"HSE06": 0.16, "DD-PBE0": 0.47, "r²SCAN": 0.62, "PBEsol": 1.42, "PBEsol on the mesh": 1.41}, "axial_b_MHz": {"HSE06": 0.69, "DD-PBE0": 0.66, "r²SCAN": 0.65, "PBEsol": 0.61, "PBEsol on the mesh": 0.61}, "principal_values_in_HSE06_MHz": [1.53, -0.53, -0.53], "axis_of_b_in_HSE06": "0.61 -0.51 0.61"}, {"nucleus": "⁶⁹Ga", "count": 4, "place_Å": "5.45 -5.44 -5.46", "from_the_nearest_atom_with_the_most_spin_Å": 6.98, "neighbours": "4 P at 2.36 Å", "spin_on_each_atom": {"HSE06": 0.0, "DD-PBE0": 0.0, "r²SCAN": 0.0, "PBEsol": 0.001, "PBEsol on the mesh": 0.001}, "isotropic_a_MHz": {"HSE06": -1.5, "DD-PBE0": -1.57, "r²SCAN": -1.81, "PBEsol": -1.38, "PBEsol on the mesh": -1.35}, "axial_b_MHz": {"HSE06": 0.03, "DD-PBE0": 0.03, "r²SCAN": 0.04, "PBEsol": 0.05, "PBEsol on the mesh": 0.05}, "principal_values_in_HSE06_MHz": [-1.53, -1.53, -1.45]}], "agreement_between_methods": {"about": "Each is against HSE06. The overlap is 1 − Σ|s − s′|/Σ(|s| + |s′|) over all atoms, and is 1 where their spins are the same. The counts and the mean are over the shells above that have a principal value of 5 MHz or more in HSE06, and the mean is of the changes' sizes, in the principal value whose axis lies nearest to that of HSE06's largest.", "DD-PBE0": {"overlap_of_the_atoms'_spins": 0.94, "shells_with_the_same_sign_of_a": "5 of 5", "same_strongest_shell": true, "mean_change_in_the_largest_principal_value_percent": 17}, "r²SCAN": {"overlap_of_the_atoms'_spins": 0.93, "shells_with_the_same_sign_of_a": "5 of 5", "same_strongest_shell": true, "mean_change_in_the_largest_principal_value_percent": 20}, "PBEsol": {"overlap_of_the_atoms'_spins": 0.85, "shells_with_the_same_sign_of_a": "5 of 5", "same_strongest_shell": true, "mean_change_in_the_largest_principal_value_percent": 36}}, "host_crystal": {"space_group": "F-43m", "primitive_cell_Å": ["2.7260 -2.7260 0.0000", "-2.7260 0.0000 -2.7260", "2.7260 2.7260 0.0000"], "supercell_matrix": [[-3, -6, -3], [-3, 0, 3], [-3, 0, -3]], "nearest_image_Å": 16.4}, "run_times": ["a rough start in PBEsol or PBEsol+U, an HSE06 relaxation, and the couplings in HSE06 and then in the three other methods, and in PBEsol on a mesh, in VASP (216 atoms): 23,438 s on 32 vCPUs (AMD EPYC).", "a rough start in PBEsol or PBEsol+U and an HSE06 relaxation of the other state, in VASP (216 atoms): 11,287 s on 32 vCPUs (AMD EPYC)."]}